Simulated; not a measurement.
{"step": "Rh(acac)(cod)* → Rh(cyclo[CCH2CH2CHCHCH2CH2CH])(acac)* + H*", "covered_by": "NH*, 14 in the cell, or 7.9 a nm²", "abbreviations": {"acac": "acetylacetonate, C5H7O2", "cod": "1,5-cyclooctadiene, C8H12"}, "face": "Rh(211)", "about": "Part of a network of reactions for the thermal atomic layer deposition of Rh on itself. The slab was cut from the crystal at rev-vdW-DF2's lattice (a = 3.811 Å), and is 8.4 Å thick, with its lowest 50% of atoms held. It has (111) terraces three atoms wide, between (100) steps. In rev-vdW-DF2's tests of this slab with Cl, CO and an adatom, a finer k-mesh than the energies' moved an energy of adsorption by up to 0.02 eV (1.3%), a wider cell (where the site was the same) by 0.006 eV (0.4%), and more held layers by 0.03 eV (1.7%), where the percentages are of those energies' mean size. The clean slab has no moment in rev-vdW-DF2, but r²SCAN+rVV10 has a magnetic state that is 2 meV an atom lower, which isn't used.", "method": "Plane-wave PAW DFT in our DFT code. rev-vdW-DF2 made the structures and vibrations, from starts that learned potentials proposed, and r²SCAN+rVV10, optB88-vdW and RPBE are single points on those structures. optB88-vdW is close kin to rev-vdW-DF2, so their agreement shows little. RPBE has no dispersion, so it binds large fragments too weakly, to the slab and to each other. A star marks what is adsorbed. Energies are electronic, with no zero-point energy unless they say so. PET-MAD ran with D3 dispersion. The slab is Rh120, with its lowest 60 atoms held, in a cell of 1.78 nm² by 27.5 Å, with a dipole correction. Its k-mesh is 2×2 shifted for structures and 2×2 shifted for energies, which are extrapolated from a Gaussian smearing of 0.2 eV. Each energy had a search for lower electronic states. rev-vdW-DF2's also tested for a magnet, and the other methods have spin only where it found one. In a bond or a structure the slab's atoms are marked (s) and the layer's (l), and z is from the slab's highest atom under the layer alone. Atoms count as bonded within 1.22 times the sum of their covalent radii plus 0.1 Å, and hollows of different stacking aren't told apart. Wavenumbers are with the slab held still, so by the reduced mass the stretch of a bond to one of its atoms is too low, by up to about half where that atom is much the lighter. The layer is held still too, so the stretch of a heavy atom's bond to one of its light atoms can be several times too low. The layer's copies are spectators, and whatever the equation names is added to them. Every structure has that same count, which stay whole on the slab but are arranged anew, and its energy is taken against the layer alone, as its own search arranged it, which needn't be the lowest way. What is added can squeeze the spectators into the rest of a small cell, which can cost more than on a wide face at this coverage. Only a metal atom that is added, bare or in a complex, may bond to spectators, and not if one of its ligands is their like. Any other bond to one counts as another species, and so as another step. Whether such a layer would form, or last at a process's temperature, isn't tested here. Each reactant and product is at its lowest found, in a cell of its own with the whole layer. But Rh(acac)(cod)* was sought by landing the free molecule, so a lower form may lie behind a barrier. A path may pass through such a form, and the values still count from the given one.", "the_layer_alone_in_rev-vdW-DF2": {"copies_by_their_bonds": {"N to 3 Rh": 10, "N to 4 Rh": 4}}, "search": "The learned potential PET-MAD began 18 scans and 40 guesses with the bonds half made, tried tops in 80 further arrangements of the spectators, and refined the lowest. A further search put DFT's top on the clean face among the spectators. DFT tried only the lowest few paths, and a lower one may exist. Moves between sites, of the spectators too, are taken to be faster than the step.", "known_errors": ["Against 15 barriers of small molecules on Ru, Rh, Ir and NiAl, derived from measurements (three are those of functionals that match molecular beams, one of them RPBE), the mean absolute error was 0.41 eV (46% of the mean size) in rev-vdW-DF2, 0.50 (55%) in r²SCAN+rVV10, 0.35 (39%) in optB88-vdW and 0.16 (18%) in RPBE. On average rev-vdW-DF2 put the 7 from the gas 0.56 eV (77%) too low, the 5 splittings on the surface 0.29 eV (31%) too low and the 3 recombinations 0.28 eV (22%) too high. In rev-vdW-DF2, 29 differences between them of over 0.2 eV (0.87 on average) were 58% off, and 86% had the right sign. So rev-vdW-DF2 missed our pass mark (0.2 eV and 25%, with differences under 50% off and 85% right in sign). RPBE met it. Trends between faces are barely tested. No measured case had a halogen, a precursor or a large ligand, or was on Mo or a silicide.", "In all 26 whole reactions that were checked against tabulated enthalpies (of metal halides, carbonyls and RuO₄), all four methods put the way from the gaseous precursor to the film too far uphill, by a mean 1.6 to 1.9 eV a molecule (47% to 57% of the mean size). Their spread doesn't show this error, and how it's shared among the steps is unknown.", "That check is of clean faces. Among spectators only two values were checked, water's binding among O on Ru and CO's barrier to burning among O on Rh (with 0.44 of a layer, against the measured 0.5), and the mean absolute error was 0.18 eV (20% of the mean size) in rev-vdW-DF2, 0.33 (37%) in r²SCAN+rVV10, 0.18 (21%) in optB88-vdW and 0.27 (30%) in RPBE. These are too few for a pass.", "A lower arrangement may exist. A fragment that is no step's reactant has seldom had such a start.", "Of 161 random states and tops on covered faces, a search twice as long from another seed found one lower by over 0.1 eV for 29 (18%), by 1.12 eV at most, and only a higher one for 25. It found one for 1 of the 2 that had none.", "In 14 random cases with no spin in the narrower cells, VASP's r²SCAN+rVV10 gave the saddles' heights over their two ends within 0.008 eV of this program's on average (1.0% of their mean size), and 0.04 eV at worst."], "outcome": "The top is a saddle that was converged on DFT's forces, with a negative curvature along its mode. DFT relaxations from its two sides gave the structures before and after it. Those could stop at 0.05 eV/Å, so either may be a shelf and no true minimum.", "top_above_the_reactants_eV": {"covered": {"rev-vdW-DF2": 1.3, "r²SCAN+rVV10": 1.09, "optB88-vdW": 1.41, "RPBE": 2.08, "range": "0.99 eV, 67% of their mean size (0.32 eV without RPBE)"}, "clean": {"rev-vdW-DF2": 0.27, "r²SCAN+rVV10": 0.3, "optB88-vdW": 0.26, "RPBE": 0.28}}, "top_above_the_free_molecule_eV": {"covered": {"rev-vdW-DF2": -0.04, "r²SCAN+rVV10": -0.54, "optB88-vdW": -0.23, "RPBE": 2.55, "range": "3.09 eV, 368% of their mean size (0.50 eV without RPBE)", "signs": "differ, but only by RPBE's"}, "clean": {"rev-vdW-DF2": -3.24, "r²SCAN+rVV10": -3.96, "optB88-vdW": -3.19, "RPBE": 0.12}}, "rise_of_the_top_from_the_clean_face_eV": {"rev-vdW-DF2": 3.21, "r²SCAN+rVV10": 3.42, "optB88-vdW": 2.96, "RPBE": 2.43, "range": "0.99 eV, 33% of their mean size (0.46 eV without RPBE)", "signs": "agree"}, "rates": {"about": "By transition-state theory, at kT/h over the highest in free energy of the top and the two sides, with no tunnelling, diffusion or count of equivalent paths. Where two fragments meet, a constant is per site, and is to be multiplied by both coverages. The adsorbate's atoms vibrate harmonically on a rigid slab, with imaginary modes and those under 50 cm⁻¹ raised to that, which understates the entropy of what is loosely bound. They leave out the layer's own vibrations and the entropy of its arrangements. The products apart have no energy here, so no rise to them is counted.", "°C": [200, 300, 400], "forward": {"rev-vdW-DF2_zero_point_change_to_the_top_eV": -0.2, "rev-vdW-DF2_prefactor_over_the_top_at_300_°C_per_s": "2.2e+12", "log10_rate_constant_per_s": {"rev-vdW-DF2": [0.6, 2.7, 4.2], "r²SCAN+rVV10": [2.8, 4.6, 5.8], "optB88-vdW": [-0.6, 1.8, 3.4], "RPBE": [-7.8, -4.2, -1.7], "range": [10.6, 8.8, 7.5], "range_without_RPBE": [3.4, 2.8, 2.4]}}, "from_the_gas": {"about": "Of an ideal gas that is trapped at every collision, and then either leaves or takes this step, on 15 sites a nm². It assumes a free way to where the path begins, which may be a ready hole in the layer, so the real chance may be orders of magnitude lower.", "collisions_per_site_and_s_at_10_Pa": [4600.0, 4200.0, 3800.0], "log10_chance_per_collision_if_the_way_in_is_free": {"rev-vdW-DF2": [-4.2, -4.4, -4.5], "r²SCAN+rVV10": [0.0, -0.3, -0.8], "optB88-vdW": [-2.1, -2.7, -3.0], "RPBE": [-31.7, -27.1, -23.9], "range": [31.7, 26.8, 23.1], "range_without_RPBE": [4.2, 4.1, 3.7]}}}, "in_rev-vdW-DF2": {"apart": {"Rh(acac)(cod)*": "it lies clear of the slab"}, "along_the_path": {"before": {"eV_against_the_top_on_the_structures_mesh": -0.09, "parting_C16–H17_Å": 1.14, "bonded": "Rh to 1 Rh; C to 1 Rh; H to 1 Rh"}, "top": {"eV_against_the_top_on_the_structures_mesh": 0.0, "parting_C16–H17_Å": 1.43, "bonded": "Rh to 1 Rh; C to 1 Rh; H to 2 Rh"}, "after": {"eV_against_the_top_on_the_structures_mesh": -0.25, "parting_C16–H17_Å": 2.16, "bonded": "Rh to 2 Rh; C to 1 Rh; H to 2 Rh"}}, "at_the_top": {"bonds_to_the_slab_Å": {"Rh1–Rh(s)": [2.94], "C16–Rh(s)": [2.12], "H17–Rh(s)": [1.75, 1.97]}, "own_bonds_Å": {"C2–C6": 1.51, "Rh1–O7": 2.21, "C6–O7": 1.27, "C6–C8": 1.42, "C8–C10": 1.4, "C10–C11": 1.51, "Rh1–O15": 2.1, "C10–O15": 1.28, "Rh1–C16": 2.12, "Rh1–C18": 2.09, "C16–C18": 1.43, "C18–C20": 1.52, "C20–C23": 1.54, "Rh1–C26": 2.09, "C23–C26": 1.51, "Rh1–C28": 2.09, "C26–C28": 1.44, "C28–C30": 1.53, "C16–C33": 1.52, "C30–C33": 1.55}, "bader_charge_e": -0.29, "bader_charges_e": {"Rh1": 0.66, "C2": -0.01, "C6": 0.8, "O7": -1.12, "C8": -0.09, "C10": 0.74, "C11": -0.01, "O15": -1.11, "C16": -0.21, "C18": -0.07, "C20": 0.05, "C23": 0.06, "C26": -0.07, "C28": -0.08, "C30": 0.05, "C33": 0.03}, "work_function_eV": {"the_layer_alone": 3.48, "with_it": 3.36}, "wavenumbers_cm-1": "539i 33 39 47 73 83 88 94 104 122 145 155 161 162 182 194 204 221 238 247 267 285 358 391 395 401 405 483 493 537 550 566 591 631 661 665 690 737 765 780 800 808 850 863 889 903 908 912 955 975 980 994 997 998 1001 1006 1051 1070 1142 1158 1173 1180 1198 1211 1239 1245 1269 1279 1298 1312 1329 1333 1342 1359 1399 1407 1408 1415 1416 1420 1423 1428 1432 1451 1453 1493 1546 2861 2881 2884 2901 2922 2923 2939 2942 2951 2979 2983 2985 2996 3012 3027 3027 3030 3083", "to_the_nearest_spectators_Å": ["O15–H(l) 1.90", "H13–H(l) 2.11", "H31–H(l) 2.32"], "structure_Å": "Rh1 0.00 0.00 2.38; C2 -3.23 -2.99 3.18; H3 -4.21 -3.08 2.68; H4 -3.41 -3.05 4.27; H5 -2.59 -3.82 2.87; C6 -2.56 -1.67 2.84; O7 -1.39 -1.72 2.37; C8 -3.31 -0.49 3.08; H9 -4.34 -0.62 3.41; C10 -2.87 0.84 2.94; C11 -3.88 1.94 3.17; H12 -3.38 2.92 3.22; H13 -4.62 1.94 2.35; H14 -4.44 1.78 4.10; O15 -1.69 1.22 2.61; C16 1.88 -0.75 1.78; H17 2.12 -1.79 0.84; C18 1.38 -1.49 2.89; H19 0.86 -2.43 2.67; C20 1.98 -1.35 4.28; H21 2.00 -2.34 4.77; H22 3.02 -1.02 4.21; C23 1.16 -0.36 5.13; H24 1.78 0.08 5.93; H25 0.34 -0.90 5.63; C26 0.53 0.72 4.27; H27 -0.34 1.20 4.73; C28 1.21 1.47 3.25; H29 0.80 2.47 3.05; C30 2.70 1.34 2.98; H31 3.07 2.30 2.57; H32 3.24 1.19 3.93; C33 3.05 0.21 1.97; H34 3.94 -0.36 2.29; H35 3.31 0.65 1.00; Rh(s) 1.16 -0.77 -0.21; Rh(s) 1.68 -3.36 -0.29; H(l) -1.12 2.73 1.61; H(l) -3.84 3.28 0.91; H(l) 2.53 3.58 0.72"}}, "notes": ["Rh(acac)(cod)* is bound differently on the clean face (Rh to 5 Rh; C to 1 Rh (×4); O to 1 Rh (×2); H to 1 Rh), so the two faces' values are of unlike states.", "The two faces' tops are bound in unlike ways, so their difference includes a change of path.", "In RPBE the reactant lies above the free molecule at this structure, so barriers and rates from that state mean little there."], "doubts": ["The barrier to getting through the layer from the gas has no estimate here, and may be what limits this step."], "notes_on_the_results": {"doubts": ["The top, with the layer, moves an atom of the slab by about 0.86 Å, so it doesn't simply lie on the face as that was cut."]}, "run_times": ["a search for a fragment's layers with the learned potential PET-MAD (200 atoms): 6,459 s on 16 vCPUs (Intel Xeon).", "anneals by molecular dynamics, and relaxations with a learned potential, and not DFT (148 atoms): 104 s on one shared H100.", "relaxations with a learned potential, and not DFT (148 atoms): 1 s on one shared H100.", "rev-vdW-DF2 relaxation of a slab in our DFT code, 5 runs (148 atoms): 178 to 219 s each on 16 vCPUs (AMD EPYC).", "rev-vdW-DF2 single point on a slab in our DFT code, with a search for lower electronic states, 4 runs (148 to 183 atoms): 104 to 732 s each on 16 vCPUs (AMD EPYC).", "a search for a fragment's poses with the learned potential PET-MAD (155 atoms): 2,779 s on 16 vCPUs (AMD EPYC).", "a search for a step's saddles with the learned potential PET-MAD, 3 runs (155 to 183 atoms): 893 to 1,921 s each on 16 vCPUs (Intel Xeon).", "a search for a fragment's poses among spectators with the learned potential PET-MAD (183 atoms): 4,771 s on 16 vCPUs (Intel Xeon).", "rev-vdW-DF2 search for a saddle and its ends in our DFT code, with the learned potential PET-MAD choosing the steps (183 atoms): 3,062 s on 16 vCPUs (AMD EPYC).", "r²SCAN+rVV10 single point on a slab in our DFT code, with a search for lower electronic states, 2 runs (148 to 183 atoms): 290 to 378 s each on 16 vCPUs (AMD EPYC, Intel Xeon).", "optB88-vdW single point on a slab in our DFT code, with a search for lower electronic states, 2 runs (148 to 183 atoms): 132 to 166 s each on 16 vCPUs (Intel Xeon).", "RPBE single point on a slab in our DFT code, with a search for lower electronic states, 2 runs (148 to 183 atoms): 94 to 180 s each on 16 vCPUs (AMD EPYC, Intel Xeon).", "rev-vdW-DF2 force constants of an adsorbate by finite differences in our DFT code, 6 runs (183 atoms): 2,314 to 7,076 s each on 16 vCPUs (AMD EPYC, Intel Xeon)."]}